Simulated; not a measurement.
{"material": "AlN with Er on 8.33% of the cation sites, stress-free", "series": ["AlN with 4 X on cation sites, in a cell of 48 formula units, stress-free: the element X changes", "AlN with n Er on cation sites, in a cell of 48 formula units, stress-free: the number n changes"], "method": "Plane-wave PAW DFT in our DFT code, with static nuclei, in a neutral periodic cell of 48 formula units, Al44Er4N48. Structures were searched with the learned potential PET-MAD, which also proposed the steps, and relaxed on r²SCAN+rVV10's forces at the k-point (¼, ¼, ¼). Values in r²SCAN, PBEsol and LDA are each relaxed again in that functional, on its own lattice, and HSE06's are single points on the r²SCAN+rVV10 structures. Energies, gaps and charges are taken on four k-points that include Γ, after a search for lower electronic states, which also tries spin in the main method, and in the others if the gap is narrow. A gap is between the last filled and the first empty level there, a defect's included. The smooth cutoff is centred at 570 eV, or 510 eV in HSE06. The cell's size and c/a are free, and it keeps its hexagonal or cubic shape. The cations are in one fixed quasi-random arrangement. The 4f shell of Er is held in the core. Coordinations are Hoppe's effective ones, with their weighted bond lengths. The layered structure is the wurtzite's own cell, relaxed with each column's mean buckling held at zero, so it needn't be a minimum. Rock salt and zinc blende have a quasi-random arrangement of their own. Two cells' levels are lined up by the mean electrostatic potential at their N atoms. There is no vibrational, surface or interface energy.", "known_errors": ["The checks against measurements give mean differences, for r²SCAN+rVV10 unless another method is named. Our marks were set beforehand. A value's is in brackets, and changes between compositions or stresses have to be within 50% of their size, with 80% going the right way.", "The lattice constant a, against AlScN and GaScN films: 0.8% off on 13 values (mark 1%); the changes are 31% off; 9 of 9 go the right way. This met our marks.", "The ratio c/a, against AlScN, AlBN, GaScN and ZnMgO films: 0.9% off on 20 values (mark 1.5%); the changes are 33% off; 12 of 12 go the right way. This met our marks.", "The HSE06 gap, against AlScN, AlBN, AlYN and ZnMgO films: 12% off on 13 values (mark 10%); the changes are 39% off; 7 of 8 go the right way. This missed our marks.", "The dopant's share past which rock salt is lower than wurtzite, against where it first appears in films: 33% off on 4 values (mark 25%). This missed our marks. It's 49% against 35 to 40% in AlScN, 37% against 58% in ZnMgO, and 19% against 30% in AlCrN.", "Other dopants weren't checked, nor the effects of vacancies or strain.", "VASP's r²SCAN+rVV10 differs by 1% on 7 energies (of 339 meV per formula unit on average).", "In undoped crystals, on 33 energies (of 350 meV per formula unit on average), the differences from the RPA are 3% for r²SCAN+rVV10, 5% for r²SCAN, 9% for PBEsol, 6% for LDA and 4% for HSE06.", "A doped cell's stress-free phases are searched twice, the second time harder. So a lower form may remain.", "Another quasi-random arrangement of the dopants changed 36 energies between phases by 5% on average, and 27 meV per formula unit at most."], "energy_over_the_wurtzite_phase_meV_per_formula_unit": {"layered hexagonal (held flat)": {"r²SCAN+rVV10": 213.8, "r²SCAN": 223.6, "PBEsol": 174.6, "LDA": 171.9, "HSE06": 212.0, "methods_agree_on_the_sign": "yes"}, "rock salt": {"r²SCAN+rVV10": 332.9, "r²SCAN": 375.5, "PBEsol": 235.0, "LDA": 223.6, "HSE06": 329.8, "methods_agree_on_the_sign": "yes"}, "zinc blende": {"r²SCAN+rVV10": 59.7, "r²SCAN": 59.8, "PBEsol": 55.4, "LDA": 56.2, "HSE06": 64.3, "methods_agree_on_the_sign": "yes"}}, "lowest_of_these": {"r²SCAN+rVV10": "wurtzite", "r²SCAN": "wurtzite", "PBEsol": "wurtzite", "LDA": "wurtzite", "HSE06": "wurtzite"}, "changes": {"from": "AlN, stress-free", "the layered hexagonal (held flat) phase's energy over the wurtzite phase's, in meV per formula unit": {"r²SCAN+rVV10": -3.6, "r²SCAN": -3.8, "PBEsol": -10.1, "LDA": -9.3, "HSE06": -3.9, "methods_agree_on_the_sign": "yes"}, "the rock salt phase's energy over the wurtzite phase's, in meV per formula unit": {"r²SCAN+rVV10": 32.0, "r²SCAN": 33.3, "PBEsol": 26.3, "LDA": 29.6, "HSE06": 39.4, "methods_agree_on_the_sign": "yes"}, "the zinc blende phase's energy over the wurtzite phase's, in meV per formula unit": {"r²SCAN+rVV10": 11.8, "r²SCAN": 11.5, "PBEsol": 10.9, "LDA": 11.1, "HSE06": 12.0, "methods_agree_on_the_sign": "yes"}, "the wurtzite phase's gap, in eV": {"r²SCAN+rVV10": -0.62, "r²SCAN": -0.62, "PBEsol": -0.55, "LDA": -0.61, "HSE06": -0.6, "methods_agree_on_the_sign": "yes"}, "the wurtzite phase's last filled and first empty levels, in eV": {"HSE06": [0.17, -0.43]}}, "phases": {"wurtzite": {"search": "PET-MAD relaxed 51 starts, of which 51 kept this phase, and r²SCAN+rVV10 refined 2.", "r²SCAN+rVV10": {"a_A": 3.163, "c_A": 5.018, "c_over_a": 1.587, "mean_u": 0.3843, "least_and_most_buckling_of_a_column_A": [0.42, 0.64], "volume_per_cation_site_A3": 21.73, "by_element": {"Al": {"coordination": 4.0, "bond_A": 1.898, "bader_charge_e": 2.5}, "Er": {"coordination": 4.0, "bond_A": 2.174, "bader_charge_e": 1.9}, "N": {"coordination": 3.8, "bond_A": 1.906, "bader_charge_e": -2.45}}}, "r²SCAN": {"a_A": 3.167, "c_A": 5.026}, "PBEsol": {"a_A": 3.171, "c_A": 5.023}, "LDA": {"a_A": 3.146, "c_A": 4.983}, "gap_eV": {"r²SCAN+rVV10": 4.27, "r²SCAN": 4.28, "PBEsol": 3.56, "LDA": 3.81, "HSE06": 5.03}}, "layered hexagonal (held flat)": {"r²SCAN+rVV10": {"a_A": 3.346, "c_A": 4.234, "c_over_a": 1.265, "mean_u": 0.5, "least_and_most_buckling_of_a_column_A": [0.0, 0.0], "volume_per_cation_site_A3": 20.52, "by_element": {"Al": {"coordination": 4.5, "bond_A": 1.954, "bader_charge_e": 2.52}, "Er": {"coordination": 4.9, "bond_A": 2.192, "bader_charge_e": 1.89}, "N": {"coordination": 4.4, "bond_A": 1.964, "bader_charge_e": -2.47}}}, "r²SCAN": {"a_A": 3.349, "c_A": 4.241}, "PBEsol": {"a_A": 3.357, "c_A": 4.232}, "LDA": {"a_A": 3.332, "c_A": 4.191}, "gap_eV": {"r²SCAN+rVV10": 3.4, "r²SCAN": 3.43, "PBEsol": 2.82, "LDA": 2.95, "HSE06": 4.13}, "last_filled_and_first_empty_levels'_shifts_from_the_wurtzite_phase_eV": {"HSE06": [1.08, 0.19]}}, "rock salt": {"search": "PET-MAD relaxed 51 starts, of which 51 kept this phase, and r²SCAN+rVV10 refined 2.", "r²SCAN+rVV10": {"a_A": 4.127, "volume_per_cation_site_A3": 17.58, "by_element": {"Al": {"coordination": 5.8, "bond_A": 2.039, "bader_charge_e": 2.53}, "Er": {"coordination": 6.0, "bond_A": 2.225, "bader_charge_e": 1.91}, "N": {"coordination": 5.7, "bond_A": 2.049, "bader_charge_e": -2.48}}}, "r²SCAN": {"a_A": 4.133}, "PBEsol": {"a_A": 4.135}, "LDA": {"a_A": 4.1}, "gap_eV": {"r²SCAN+rVV10": 3.43, "r²SCAN": 3.46, "PBEsol": 2.86, "LDA": 2.82, "HSE06": 4.15}, "last_filled_and_first_empty_levels'_shifts_from_the_wurtzite_phase_eV": {"HSE06": [0.79, -0.08]}}, "zinc blende": {"search": "PET-MAD relaxed 51 starts, of which 51 kept this phase, and r²SCAN+rVV10 refined 2.", "r²SCAN+rVV10": {"a_A": 4.434, "volume_per_cation_site_A3": 21.79, "by_element": {"Al": {"coordination": 4.0, "bond_A": 1.9, "bader_charge_e": 2.49}, "Er": {"coordination": 4.0, "bond_A": 2.169, "bader_charge_e": 1.87}, "N": {"coordination": 3.8, "bond_A": 1.908, "bader_charge_e": -2.44}}}, "r²SCAN": {"a_A": 4.439}, "PBEsol": {"a_A": 4.443}, "LDA": {"a_A": 4.407}, "gap_eV": {"r²SCAN+rVV10": 3.58, "r²SCAN": 3.62, "PBEsol": 2.95, "LDA": 2.98, "HSE06": 4.26}, "last_filled_and_first_empty_levels'_shifts_from_the_wurtzite_phase_eV": {"HSE06": [-0.14, -0.91]}}}, "r²SCAN+rVV10_structure_of_the_wurtzite_phase": {"cell_A": [[9.488, 0.0, 0.0], [0.0, 10.956, 0.0], [0.0, 0.0, 10.036]], "fractional_positions": {"Al": "0.9988 0.0024 0.0002; 0.1649 0.2505 0.9990; 0.0014 0.1668 0.2507; 0.1570 0.4146 0.2463; 0.9935 0.9993 0.5007; 0.1595 0.2521 0.5000; 0.9996 0.1671 0.7495; 0.1616 0.4185 0.7547; 0.9981 0.5009 0.9999; 0.1641 0.7496 0.0007; 0.0032 0.6676 0.2503; 0.1587 0.9157 0.2451; 0.9928 0.4979 0.5015; 0.1584 0.7542 0.5004; 0.0009 0.6655 0.7499; 0.1621 0.9162 0.7571; 0.3321 0.0003 0.0025; 0.5007 0.2464 0.0065; 0.3295 0.1727 0.2466; 0.5075 0.4074 0.2486; 0.5070 0.2441 0.4946; 0.3308 0.1606 0.7548; 0.3310 0.5019 0.0100; 0.4955 0.7529 0.9944; 0.3283 0.6794 0.2478; 0.5022 0.9202 0.2445; 0.5062 0.7541 0.5073; 0.3268 0.6717 0.7534; 0.5010 0.9173 0.7562; 0.6690 0.0005 0.9994; 0.8342 0.2489 0.0000; 0.6706 0.1632 0.2497; 0.8368 0.4101 0.2511; 0.6749 0.9967 0.4997; 0.8335 0.2483 0.4995; 0.6687 0.1588 0.7487; 0.8391 0.4154 0.7517; 0.6698 0.4954 0.0023; 0.8397 0.7537 0.9966; 0.8392 0.9210 0.2497; 0.6789 0.4987 0.5047; 0.8359 0.7506 0.5065; 0.6723 0.6700 0.7521; 0.8361 0.9174 0.7511", "Er": "0.3330 0.9994 0.4914; 0.4994 0.4114 0.7481; 0.3296 0.5034 0.4795; 0.6664 0.6694 0.2449", "N": "0.0001 0.0054 0.1883; 0.1636 0.2512 0.1869; 0.9983 0.1634 0.4423; 0.1382 0.4075 0.4315; 0.0003 0.0016 0.6921; 0.1675 0.2508 0.6932; 0.9999 0.1673 0.9391; 0.1660 0.4176 0.9466; 0.9960 0.5021 0.1888; 0.1630 0.7503 0.1882; 0.9978 0.6630 0.4427; 0.1404 0.9100 0.4314; 0.9998 0.4993 0.6922; 0.1625 0.7541 0.6919; 0.0009 0.6654 0.9388; 0.1642 0.9165 0.9473; 0.3298 0.0033 0.1993; 0.5019 0.2427 0.1936; 0.3303 0.1915 0.4324; 0.5268 0.4070 0.4422; 0.3296 0.9947 0.7108; 0.4990 0.2218 0.6815; 0.3329 0.1677 0.9454; 0.4968 0.4155 0.9653; 0.3331 0.5022 0.2084; 0.4794 0.7631 0.1780; 0.3336 0.6984 0.4357; 0.5261 0.9084 0.4313; 0.3125 0.5113 0.6968; 0.4994 0.7506 0.6991; 0.3302 0.6666 0.9434; 0.5012 0.9200 0.9442; 0.6706 0.9994 0.1881; 0.8362 0.2462 0.1908; 0.6721 0.1605 0.4393; 0.8346 0.4130 0.4409; 0.6693 0.9943 0.6913; 0.8320 0.2489 0.6909; 0.6668 0.1671 0.9402; 0.8350 0.4143 0.9407; 0.6718 0.4795 0.1872; 0.8558 0.7625 0.1832; 0.6691 0.6651 0.4632; 0.8349 0.9137 0.4410; 0.6880 0.5085 0.6922; 0.8380 0.7531 0.6963; 0.6680 0.6667 0.9490; 0.8345 0.9192 0.9394"}}, "run_times": ["one phase's search with PET-MAD, and its r²SCAN+rVV10 relaxations in our DFT code, 3 runs (96 atoms): 126 to 149 s each on 4 vCPUs (AMD EPYC).", "one phase's search with PET-MAD, and its r²SCAN+rVV10 relaxations in our DFT code, 3 runs (96 atoms): 171 to 202 s each on 8 vCPUs (AMD EPYC).", "one route's r²SCAN+rVV10 relaxations and elastic bands in our DFT code, with starts and steps from PET-MAD (96 atoms): 707 s on 4 vCPUs (AMD EPYC).", "r²SCAN+rVV10 single points in our DFT code, with a search for lower electronic states and Bader charges (96 atoms): 325 s on 16 vCPUs (AMD EPYC).", "the phases, bands and saddle relaxed again in r²SCAN, in our DFT code, with steps from PET-MAD (96 atoms): 343 s on 8 vCPUs (AMD EPYC).", "r²SCAN single points in our DFT code, with a search for lower electronic states (96 atoms): 77 s on 16 vCPUs (AMD EPYC).", "the phases, bands and saddle relaxed again in PBEsol, in our DFT code, with steps from PET-MAD (96 atoms): 257 s on 8 vCPUs (AMD EPYC).", "PBEsol single points in our DFT code, with a search for lower electronic states (96 atoms): 94 s on 16 vCPUs (AMD EPYC).", "the phases, bands and saddle relaxed again in LDA, in our DFT code, with steps from PET-MAD (96 atoms): 212 s on 8 vCPUs (AMD EPYC).", "LDA single points in our DFT code, with a search for lower electronic states (96 atoms): 81 s on 16 vCPUs (AMD EPYC).", "HSE06 single points in our DFT code, with a search for lower electronic states (96 atoms): 28 s on one H200."]}